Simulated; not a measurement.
{"formula": "SiS", "space_group": "Cmc2_1", "property": "pair of antisites", "of": {"defect": "S and Si on each other's sites", "charge": 0}, "method": {"name": "r²SCAN+rVV10 supercell, relaxed in a fixed cell", "program": "dft", "known_error": "It wasn't checked against measurement; in our tests larger cells changed it by up to 0.52 eV, and may change it by more where the two atoms aren't neighbours or leave their sites."}, "notes": ["Two nearby atoms of unlike elements, from among S and Si, were exchanged in a supercell of 60 atoms that repeats every 10.7 Å, and all atoms were relaxed in the fixed cell.", "Only the neutral defect was calculated, though in a crystal with a gap a charged one may cost less."], "caution": "The crystal's structure or ground state is in some doubt; see the notes after the results.", "values": {"energy_to_exchange_two_nearby_atoms_eV": 3.26}, "structure": {"cell": {"a": 3.315, "b": 13.579, "c": 3.934}, "sites": [["Si", "4a", 0, 0.0483, 0], ["S", "4a", 0, 0.3506, 0.4758]], "relaxed_in": "r²SCAN+rVV10", "starting_structure": "a calculated one from the Alexandria database"}, "ground_state": {"method": "r²SCAN+rVV10", "program": "dft", "energy_above_hull_meV_per_atom": 76, "magnetic_order": "none"}, "notes_on_the_results": {"notes": ["The cheapest pair is S–Si (2.15 Å), whose exchange takes 3.26 eV.", "The mean distance to the atoms that were nearest to each site goes from 2.15 to 2.33 Å with Si on S's site (1 Si and 1 S) and from 2.26 to 2.45 Å with S on Si's site (3 Si and 1 S, which end at 2.14 to 2.91 Å). Those atoms are each site's nearest before the swap, and needn't be so afterwards. The distances that shorten by 0.4 Å or more, to under 3.6 Å, are 1 S–Si from 3.67 to 2.39 Å, 1 S–Si from 3.93 to 2.58 Å, 1 S–Si from 3.67 to 3.11 Å, 1 Si–Si from 4.07 to 3.39 Å, 2 S–Si from 3.76 to 3.33 Å, 1 S–Si from 4.40 to 3.34 Å and 5 more, which may include new bonds. In all, 2 Si and 2 S move by 0.7 to 1.2 Å.", "The crystal's gap in r²SCAN+rVV10 is 0.32 eV, and the swap leaves no level deep in it, and no free electrons or holes.", "A learned potential (PET-OMat) finds that S–Si (2.15 Å) goes back, so DFT started that pair from the undistorted crystal. Also relaxed: S–Si (3.77 Å) from a pushed guess, 0.58 eV higher; S–Si (3.67 Å) from its first guess, 1.48 eV higher; S–Si (3.67 Å) from a pushed guess, 1.54 eV higher. The relaxation kept any symmetry that the pair has, which may be all that stops its atoms from going back.", "The remaining notes are on the crystal's structure and ground state.", "In r²SCAN+rVV10, a gap as narrow as this crystal's is often half the real one, or less."]}, "run_times": {"this_property": ["The learned potential PET-OMat, relaxations of a supercell with an antisite pair, 2 runs (60 atoms): 30 s (1 defect position) and 63 s (2 defect positions) on 16 vCPUs.", "r²SCAN+rVV10 relaxation in a fixed cell, 6 runs (60 atoms, 8 k-points): from 43 s (8 steps) to 1.7 min (7 steps) on 16 vCPUs (Intel Xeon), summing to 6.7 min.", "r²SCAN+rVV10 single point, 12 runs (60 atoms): from 21 s to 98 s (both of those: 36 k-points) on 16 vCPUs, summing to 9.7 min.", "r²SCAN+rVV10 single point, 2 runs (4 atoms): 8 s (120 k-points) and 40 s (540 k-points) on 4 vCPUs (Intel Xeon).", "Together these used 4.8 vCPU-hours.", "Its runs, timed or not, include those on the perfect crystal."]}}